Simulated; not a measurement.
{"series": "Knocking H, kicked with any ligands of its own, off Si(110), with one H on each top Si atom, along the normal, after a modification (added H)", "what_changes": "the coverage, and with it the site", "about": "These values are gathered from the members' own records, and the series may have further members that aren't given here. A pair of members is compared in the methods that have both. The methods disagree on it if two put it in opposite orders, each by more than any stated margin, and it's otherwise too close to tell if one is within that margin. Signs are counted likewise. A percentage is null where the mean size is within the margin. Agreement between methods doesn't show that they're right.", "quantities": [{"quantity": "the least kick that takes it off, in eV", "methods_and_checks": ["Molecular dynamics in r²SCAN in VASP, on few k-points, with each threshold found to within 3%. Where surfaces are compared, each has one site, chosen for its few bonds to the host, and beside a foreign atom if any is. It needn't be the easiest site. A group's atoms all get the same velocity, and the threshold for a recoil of just one of them could be quite different. A sample was searched again in other functionals. Three thresholds in r²SCAN were checked against electron-beam damage. A threshold's largest part is the energy to free an atom, which was checked by 24 elements' cohesive energies, without zero-point or spin–orbit terms. In r²SCAN those are a mean of 0.36 eV (6%) off, and the differences between elements 0.51 eV (25%), of which 94% have the right sign. The three thresholds meet the marks that were set beforehand, but those differences miss theirs, of 20%, so a comparison between elemental solids is rough."], "members": [{"member": "none: H from atom 72, with 1 bond to Si", "r²SCAN": 3.69}, {"member": "2 in the cell, or 1.6 per nm²: H from atom 83, with 1 bond to Si", "r²SCAN": 3.79}, {"member": "4 in the cell, or 3.2 per nm²: H from atom 84, with 1 bond to Si", "r²SCAN": 4.21}, {"member": "6 in the cell, or 4.8 per nm²: H from atom 89, with 1 bond to Si", "r²SCAN": 3.94, "PBEsol": 3.94, "RPBE": 3.83}, {"member": "8 in the cell, or 6.4 per nm²: H from atom 79, with 1 bond to Si", "r²SCAN": 3.95}, {"member": "12 in the cell, or 9.6 per nm²: H from atom 84, with 1 bond to Si", "r²SCAN": 3.83}]}, {"quantity": "the frozen removal energy, in eV", "methods_and_checks": ["In VASP, on few k-points. The energy to take the kicked atoms far away with every atom frozen, theirs and the slab's, as single points on the r²SCAN structure. The slab and the free atoms are each neutral, and each the lowest that a few starting spins led to. The other methods start from r²SCAN's electronic states, and only rVV10 has long-range dispersion. Nothing relaxes, so it's more than a desorption energy. It can't be measured."], "members": [{"member": "none: H from atom 72, with 1 bond to Si", "r²SCAN": 3.49, "r²SCAN+rVV10": 3.5, "PBEsol": 3.49, "RPBE": 3.33, "HSE06": 3.48}, {"member": "2 in the cell, or 1.6 per nm²: H from atom 83, with 1 bond to Si", "r²SCAN": 3.64, "r²SCAN+rVV10": 3.65, "PBEsol": 3.65, "RPBE": 3.5, "HSE06": 3.63}, {"member": "4 in the cell, or 3.2 per nm²: H from atom 84, with 1 bond to Si", "r²SCAN": 3.82, "r²SCAN+rVV10": 3.83, "PBEsol": 3.84, "RPBE": 3.69, "HSE06": 3.8}, {"member": "6 in the cell, or 4.8 per nm²: H from atom 89, with 1 bond to Si", "r²SCAN": 3.81, "r²SCAN+rVV10": 3.82, "PBEsol": 3.84, "RPBE": 3.68, "HSE06": 3.8}, {"member": "8 in the cell, or 6.4 per nm²: H from atom 79, with 1 bond to Si", "r²SCAN": 3.82, "r²SCAN+rVV10": 3.83, "PBEsol": 3.86, "RPBE": 3.7, "HSE06": 3.81}, {"member": "12 in the cell, or 9.6 per nm²: H from atom 84, with 1 bond to Si", "r²SCAN": 3.72, "r²SCAN+rVV10": 3.73, "PBEsol": 3.77, "RPBE": 3.6, "HSE06": 3.71}], "agreement": {"margin": 0.1, "all methods": {"on_each_member's_sign": {"agree": 6, "disagree": 0}, "on_each_pair's_order": {"agree": 8, "disagree": 0, "too_close_to_tell": 7}}, "r²SCAN+rVV10 against r²SCAN": {"on_each_member's_sign": {"agree": 6, "disagree": 0}, "on_each_pair's_order": {"agree": 8, "disagree": 0, "too_close_to_tell": 7}, "mean_difference": 0.01, "mean_absolute_difference_as_percent_of_the_mean_size": 0.3, "mean_absolute_difference_in_changes_between_members_as_percent_of_their_mean_size": 0.0}, "PBEsol against r²SCAN": {"on_each_member's_sign": {"agree": 6, "disagree": 0}, "on_each_pair's_order": {"agree": 8, "disagree": 0, "too_close_to_tell": 7}, "mean_difference": 0.025, "mean_absolute_difference_as_percent_of_the_mean_size": 0.7, "mean_absolute_difference_in_changes_between_members_as_percent_of_their_mean_size": 15.4}, "RPBE against r²SCAN": {"on_each_member's_sign": {"agree": 6, "disagree": 0}, "on_each_pair's_order": {"agree": 8, "disagree": 0, "too_close_to_tell": 7}, "mean_difference": -0.133, "mean_absolute_difference_as_percent_of_the_mean_size": 3.6, "mean_absolute_difference_in_changes_between_members_as_percent_of_their_mean_size": 11.4}, "HSE06 against r²SCAN": {"on_each_member's_sign": {"agree": 6, "disagree": 0}, "on_each_pair's_order": {"agree": 8, "disagree": 0, "too_close_to_tell": 7}, "mean_difference": -0.0117, "mean_absolute_difference_as_percent_of_the_mean_size": 0.3, "mean_absolute_difference_in_changes_between_members_as_percent_of_their_mean_size": 2.2}}}]}